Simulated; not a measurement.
{"formula": "MnCoB", "space_group": "Pmma", "property": "relaxed structure and formation energy", "method": {"name": "r²SCAN", "program": "dft", "known_error": "On magnetic metals in our tests, it missed measured formation enthalpies by 0.08 eV per atom and volumes by 2% on average. Its competing phases and elements may have used one too. Put on one zero, their energies agreed within 0.13 meV per atom in nine of ten, but about one magnetic run in fifty ended in another state."}, "notes": ["A learned potential took the relaxation's first steps, and DFT finished it. No distortion of lower symmetry was looked for, except any that an order of spins or orbitals brings, so the crystal may be unstable against one.", "The hull is built from a list of measured and predicted phases of these elements, in the same method. Most of those were relaxed by a learned potential and then loosely by DFT, which in a few left the potential's cell as it was.", "In our tests the cohesive energies of 22 transition metals missed by 0.4 eV per atom on average, and a compound carries its elements' errors in proportion.", "The states at the Fermi level are averaged over about 0.1 eV.", "A label such as Mn1 counts that element's sites, in the structure's order.", "r²SCAN puts the magnetic metals Cr, Fe and Co too low in energy beside many of their compounds, so one that has been made can seem unstable, most of all where that element is among its competing phases. In our tests, the formation energies of CoSb, Co₂P, Zr₂Co, HfCo₂, FeGe, FeSi and Cr₃Si lay about 0.1 to 0.2 eV per atom above measured ones, but those of Pt's alloys with Cr or Fe (CrPt₃, FePt, FePt₃ and Fe₃Pt) lay about as far below.", "r²SCAN can give a metal moments that are too large, or that the real one lacks, and can choose the wrong order."], "structure": {"cell": {"a": 9.985, "b": 2.904, "c": 5.754}, "sites": [["Mn", "2e", 0.25, 0, 0.1522], ["Mn", "4i", 0.047, 0, 0.7706], ["Co", "2f", 0.25, 0.5, 0.8062], ["Co", "4j", 0.1226, 0.5, 0.4281], ["B", "2e", 0.25, 0, 0.5525], ["B", "4j", 0.0865, 0.5, 0.0546]], "relaxed_in": "r²SCAN", "before_relaxation": {"source": "a calculated one from the Alexandria database", "space_group": "Pmma", "cell": {"a": 9.928, "b": 2.904, "c": 5.786}, "sites": [["Mn", "2e", 0.25, 0, 0.1524], ["Mn", "4i", 0.0452, 0, 0.7807], ["Co", "2f", 0.25, 0.5, 0.8057], ["Co", "4j", 0.1215, 0.5, 0.4303], ["B", "2e", 0.25, 0, 0.5534], ["B", "4j", 0.0882, 0.5, 0.0555]]}}, "values": {"formation_energy_eV_per_atom": -0.376, "energy_above_hull_meV_per_atom": 0, "cohesive_energy_eV_per_atom": 5.09, "band_gap_eV": 0.0, "states_at_fermi_level_per_eV_per_atom": 0.34, "unenhanced_sommerfeld_coefficient_mJ_per_K2_per_mol_of_atoms": 0.79, "density_g_per_cm3": 7.45, "volume_Å3_per_atom": 9.27, "magnetic_order": "ferromagnetic", "kind_of_order_is_decided_in_this_method": true, "net_moment_μB_per_formula_unit": 3.95, "dimensions_of_bonding": 3, "is_polar": false, "nearest_neighbours_Å": {"B–B": 1.84, "Co–B": 2.06, "Mn–B": 2.21}, "neighbours": {"Mn1": "5 B (4 at 2.26 and 1 at 2.30 Å), 6 Co (2 at 2.46 and 4 at 2.50 Å) and 6 Mn (2 at 2.90, 2 at 2.99 and 2 at 3.00 Å)", "Mn2": "5 B (2 at 2.21, 2 at 2.22 and 1 at 2.38 Å), 6 Co (2 at 2.50, 2 at 2.51 and 2 at 2.56 Å) and 5 Mn at 2.80 to 3.00 Å", "Co1": "4 B (2 at 2.06 and 2 at 2.17 Å), 6 Mn (2 at 2.46 and 4 at 2.50 Å) and 2 Co at 2.52 Å [CoB₄ tetrahedron, angles 90 to 118°]", "Co2": "3 B (2 at 2.06 and 1 at 2.18 Å), 6 Mn (2 at 2.50, 2 at 2.51 and 2 at 2.56 Å) and 3 Co (1 at 2.52, 1 at 2.54 and 1 at 2.59 Å)", "B1": "6 Co at 2.06 Å and 3 Mn (1 at 2.30 and 2 at 2.38 Å) [BCo₆Mn₃ tricapped trigonal prism]", "B2": "1 B at 1.84 Å, 2 Co at 2.17 and 2.18 Å and 6 Mn (2 at 2.21, 2 at 2.22 and 2 at 2.26 Å)"}, "lowest_mixture_of_other_formulas": [{"formula": "MnB", "space_group": "Pnma", "share_of_atoms": 0.444, "formation_energy_eV_per_atom": -0.468, "structure_is_from": "the Materials Project"}, {"formula": "MnCo2", "space_group": "Cmmm", "share_of_atoms": 0.333, "formation_energy_eV_per_atom": -0.151, "structure_is_from": "our own calculations"}, {"formula": "CoB", "space_group": "Pnma", "share_of_atoms": 0.222, "formation_energy_eV_per_atom": -0.287, "structure_is_from": "the Materials Project"}], "energy_above_that_mixture_meV_per_atom": -54}, "notes_on_the_results": {"notes": ["The formation energy is relative to antiferromagnetic δ-Mn (lower in r²SCAN than its usual form), ferromagnetic fcc Co (lower in r²SCAN than its usual form) and α-rhombohedral B.", "Another structure of this formula, one built by analogy in space group Pnma, lies 56 meV per atom above the crystal.", "The relaxed crystal is itself among the listed phases, one from Alexandria."]}, "run_times": {"relaxation_and_ground_state": ["The learned potential PET-OMat, first guess at the structure, which DFT may not use (18 atoms): 12 s on 4 vCPUs (AMD EPYC).", "r²SCAN single point, 2 runs (18 atoms): 12 s (60 k-points, spin-polarised) and 17 s (270 k-points, light settings) on 4 vCPUs (AMD EPYC).", "r²SCAN single point, 20 runs (spin-polarised): from 11 s (18 atoms, 270 k-points, light settings) to 58 s (36 atoms, 150 k-points, light settings) on 16 vCPUs (AMD EPYC), summing to 9.8 min.", "r²SCAN relaxation, 3 runs (spin-polarised): from 24 s (18 atoms, 240 k-points, 7 steps) to 55 s (36 atoms, 126 k-points, 8 steps) on 16 vCPUs (AMD EPYC), summing to 1.8 min.", "r²SCAN single point, 23 runs (spin-polarised, light settings): from 47 s (18 atoms, 270 k-points) to 12 min (36 atoms, 128 k-points) on 16 vCPUs (AMD EPYC), summing to 2.0 h.", "r²SCAN single point (36 atoms, 128 k-points, spin-polarised, light settings): 4.6 min on 32 vCPUs (AMD EPYC).", "r²SCAN single point, with its SCF unconverged (36 atoms, 128 k-points, spin-polarised, light settings): 4.5 min on 16 vCPUs (AMD EPYC).", "r²SCAN single point with band energies (18 atoms, 546 k-points, bands at 255 k-points, spin-polarised): 43 s on 16 vCPUs (AMD EPYC).", "Together these used 39 vCPU-hours."]}}